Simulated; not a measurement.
{"formula": "GeTa2O6", "space_group": "Cc", "property": "vacancy", "of": {"defect": "Ge vacancy", "charge": 0}, "method": {"name": "r²SCAN supercell, relaxed in a fixed cell", "program": "dft", "known_error": "In 25 pure metals the vacancy's energy was 0.3 eV from the measured one on average and up to 1.1 eV off, and five vacancies other than O's in compounds with a gap were 0.2 to 1.1 eV too low; no alloy or metallic compound was checked, and of magnetic compounds only two oxides, whose O vacancies were 0.3 and 0.9 eV too high."}, "notes": ["Only the neutral defect was calculated, though in a crystal with a gap a charged one may cost less.", "The values leave out spin–orbit coupling.", "The remaining notes are on the crystal's structure and ground state.", "The gap in r²SCAN is typically 20 to 30% too narrow, by our tests."], "structure": {"cell": {"a": 16.9, "b": 4.856, "c": 5.547, "beta": 90.03}, "sites": [["Ge", "4a", 0, 0.1912, 0], ["Ta", "4a", 0.1637, 0.2474, 0.3718], ["Ta", "4a", 0.3268, 0.2544, 0.0341], ["O", "4a", 0.0618, 0.0775, 0.2991], ["O", "4a", 0.1348, 0.4578, 0.6354], ["O", "4a", 0.2103, 0.0627, 0.0495], ["O", "4a", 0.2738, 0.436, 0.3448], ["O", "4a", 0.3502, 0.044, 0.7607], ["O", "4a", 0.4235, 0.4244, 0.0804]], "relaxed_in": "r²SCAN", "starting_structure": "a guess, made by putting other elements into another crystal's structure, and relaxing or resizing it with learned potentials"}, "values": {"formation_energy_with_its_atom_put_in_its_element_eV": null, "element_as": null, "change_of_net_moment_muB": null}, "ground_state": {"method": "r²SCAN", "program": "dft", "energy_above_hull_meV_per_atom": 18, "magnetic_order": "none"}, "notes_on_the_results": {"notes": ["Its energy isn't settled. With the atom put back, the supercell doesn't return to the crystal's state, but stays 1.66 eV above it. In a supercell of 72 atoms that repeats every 10.4 Å, the calculation gave 2.14 eV for the vacancy, against Ge (space group Fd-3m). Relaxed again without the vacancy, the supercell stays 1.66 eV above the undistorted crystal, so the vacancy is set against the undistorted one, with only 0.05 eV taken off for that. A lone vacancy's energy in this crystal may be very different, so nothing here counts as a value. A learned potential (PET-OMat) gave DFT its first guess. Three further starting structures for DFT had a new bond between two of the vacancy's anions. Those gave no clearly lower form."]}, "run_times": {"this_property": ["The learned potential PET-OMat, relaxations of a supercell with a vacancy (71 atoms, 1 defect position): 89 s on 16 vCPUs (AMD EPYC).", "r²SCAN relaxation in a fixed cell, 6 runs (8 k-points): from 41 s (71 atoms, 9 steps) to 73 s (72 atoms, 15 steps) on 16 vCPUs (AMD EPYC), summing to 6.0 min.", "r²SCAN single point, 14 runs: from 21 s (71 atoms, 8 k-points) to 49 s (72 atoms, 3×3×3 k-mesh) on 16 vCPUs (AMD EPYC), summing to 8.4 min.", "r²SCAN single point, 2 runs (18 atoms): 12 s (32 k-points) and 29 s (108 k-points) on 4 vCPUs (AMD EPYC).", "Together these used 4.3 vCPU-hours.", "Its runs, timed or not, include those on the perfect crystal, but not any shared ones behind its element's energy."]}}